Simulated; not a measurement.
{"conductor": "CoSi2 (fluorite)", "boundary": "Σ5 (310)[001] symmetric tilt boundary", "disorientation_deg": 36.9, "guest": "O as an interstitial", "series": ["The resistance that guests add to the Σ5 (310)[001] symmetric tilt boundary of CoSi2 (fluorite)", "The resistance that O adds to conductors' grain boundaries"], "method": "Landauer transmission at zero bias between two semi-infinite perfect crystals, from plane-wave PAW DFT in our DFT code, in r²SCAN, PBEsol and LAK (the meta-GGA of Lebeda, Aschebrock and Kümmel), all on one structure. The junction's potential comes from a slab of 352 atoms, with about 15 Å or more of each crystal, k-points that span 38 Å or more, a Gaussian smearing of 0.1 eV and no search for lower electronic states. Each crystal's potential comes from a bulk run of its own. The plane waves fade out smoothly around 540 eV in r²SCAN, 510 eV in PBEsol and 570 eV in LAK. The conductance per area, G, is averaged over the electrons' energies at 300 K, with the atoms at rest, and is summed over 310 inequivalent k-points in r²SCAN, which the program refined. With G₁ and G₂ the perfect crystals' ballistic conductances, the specific resistance is 1/G − (1/G₁ + 1/G₂)/2, a formula that takes the arriving electrons' directions to be randomised. 1 fΩ m² is 10⁻¹⁵ Ω m². Those sizes and methods are of the cell with 1.12 guests per nm². The clean boundary has the same cutoffs, in its own repeat.", "structure_found_by": "The clean boundary is flat, ordered and at 0 K. 6,984 trials on interatomic potentials, ranked by the learned potential PET-MAD, proposed its forms, at the crystal's own composition. r²SCAN relaxed the best in a periodic bicrystal, whose boundaries are about 12 Å apart, and this is the lowest that ended soundly, or the simplest that ties with it. It was then set between two perfect crystals at r²SCAN's lattice, which were held at the offset of that bicrystal's grains, and r²SCAN relaxed the 19 Å between them again, in a slab with about 7 Å or more of each. At 1.12 guests per nm², a learned potential proposed the guest's sites, r²SCAN relaxed 7 of them, and the lowest sound one was taken. Every cell was relaxed as a bicrystal with guests at one of its two boundaries, whose grains could part and slide, and then between perfect crystals as the clean one was. The guests are an ordered array, and not a random one. The dilute guest had no moment over 0.1 μB, so no cell has spin.", "tests": "On 15 ordered grain boundaries in 11 conductors, 25 Å of each crystal in the slab changed the resistance by at most 0.5%. Relaxing a region about 10 Å thicker around each of those boundaries changed its resistance by at most 2%. As a second code, SIESTA with TBtrans repeated 200 of our smaller ordered boundaries in PBEsol, on the same structures and by the same formula. Of those, 95 had a guest, and 183 were drawn at random. It gave no result on 2 more. Our DFT code's whole resistance differed from SIESTA's by a median 1.3%, and by at most 20%. In seven null tests, in which the guest was the host's own atom in a shaken supercell, the resistance came within 1.5% of the clean boundary's, and our margin for a real change is twice that. Without the refined run, what the guests add in the main method moved by a median 0.2% of the clean boundary's resistance, and by at most 3%, in 51 cells of 19 cases. A null test at copper's coherent twin was then 3.6% off, so without that run the margin is 7% at a boundary that reflects under a tenth.", "lab_check": "We found no usable measurement of what a known amount of an impurity adds to a boundary's resistance. On elemental metals' clean boundaries this method missed its lab check, as in earlier studies, since real polycrystals resisted up to several times as much.", "doubts": ["Some of these results are doubtful; see the notes after them."], "the_dilute_site": {"about": "In r²SCAN, PBEsol and RPBE, on r²SCAN's structures, scaled to each method's lattice, at a fixed length and at 0 K. A negative energy favours the boundary over the guest's lowest such site in the bulk. In 20 tests, twice the area moved such an energy by about 0.04 eV on average (3 to 6% of the mean size), and by 0.2 eV at most. The lab check above isn't of these energies.", "sort": "an added atom", "distance_from_the_boundary's_plane_A": 1.27, "segregation_energy_eV": {"r²SCAN": -1.5, "PBEsol": -1.48, "RPBE": -1.46}}, "by_coverage": [{"guests_per_nm2": 1.12, "guests'_spacing_along_their_rows_and_between_those_A": [8.4, 10.6], "doubts": ["Some of these results are doubtful; see the notes after them."], "results": {"r²SCAN": {"specific_resistance_fOhm_m2": 2.31, "conductance_per_fOhm_m2": 0.2807, "perfect_crystal's_ballistic_conductance_per_fOhm_m2": 0.795, "percent_of_channels_reflected": 64.7, "program's_estimate_of_the_k_sum's_error_in_the_conductance_percent": 0.7}, "PBEsol": {"specific_resistance_fOhm_m2": 2.19, "conductance_per_fOhm_m2": 0.2922, "perfect_crystal's_ballistic_conductance_per_fOhm_m2": 0.809, "percent_of_channels_reflected": 63.9, "program's_estimate_of_the_k_sum's_error_in_the_conductance_percent": 0.6}, "LAK": {"specific_resistance_fOhm_m2": 2.42, "conductance_per_fOhm_m2": 0.2707, "perfect_crystal's_ballistic_conductance_per_fOhm_m2": 0.787, "percent_of_channels_reflected": 65.6, "program's_estimate_of_the_k_sum's_error_in_the_conductance_percent": 0.9}}, "clean_boundary's_specific_resistance_fOhm_m2": {"r²SCAN": 2.35, "PBEsol": 2.23, "LAK": 2.47}, "added_resistance_fOhm_m2": {"r²SCAN": -0.05, "PBEsol": -0.04, "LAK": -0.05}, "added_as_percent_of_the_clean": {"r²SCAN": -2, "PBEsol": -2, "LAK": -2}, "agreement": "The change is within our margin of 3% in every method.", "in_r²SCAN": {"guest's_neighbours_within_1.25_times_its_shortest_bonds_A": {"Si": [1.71, 1.77, 1.77]}, "widening_over_the_clean_boundary_A": 0.03, "grains'_slide_from_the_start_A": 0.0, "largest_change_in_a_distance_under_3.5_A_from_the_start_A": 0.01, "guest's_Bader_charge_e": -1.79}, "notes_on_the_results": {"doubts": ["In r²SCAN and PBEsol and LAK this cell or the clean one lacks the second, refined self-consistent run, so their difference is less sure."]}}], "the_boundary": {"about": "In r²SCAN, for the clean boundary in the periodic bicrystal. A bond joins unlike atoms within 2.88 Å. An atom is disturbed if its neighbours lie, as a root mean square, over a tenth of the shortest bond from their places in either grain.", "lattice_constants_A": [5.316, 5.316, 5.316], "energy_J_m2": 1.29, "excess_volume_A3_per_A2": 0.22, "repeat's_area_A2": 89.4, "the_boundary's_plane_is": "no mirror or glide plane", "disturbed_atoms_per_nm2": 56.0, "net_bonds_missing_per_nm2": 7.8, "shortest_distances_A": {"bicrystal": {"Co–Co": 2.49, "Co–Si": 2.18, "Si–Si": 2.38}, "bulk": {"Co–Co": 3.76, "Co–Si": 2.3, "Si–Si": 2.66}}}, "structure_at_1.12_guests_per_nm2": {"guest's_place_among_the_atoms_between_counted_from_0": 75, "repeat_in_the_plane_A": [[10.6311, 0.0, 0.0], [0.0, 8.4046, 0.0]], "lower_crystal": {"fills_the_heights_below_A": 3.241, "vectors_A": [[-5.3155, 0.0, 0.0], [0.0, -8.4046, 0.0], [2.6578, -2.5214, 0.8405]], "atoms_A": [["Co", -0.011, 6.868, 1.14], ["Si", 1.318, 6.028, 2.82], ["Si", 3.976, 4.347, 6.182]]}, "atoms_between_A": [["Si", 6.633, 3.505, 3.668], ["Si", 1.328, 3.499, 3.667], ["Si", 3.977, 3.505, 3.667], ["Si", 9.283, 3.501, 3.669], ["Co", 7.96, 7.713, 3.654], ["Co", 2.65, 7.71, 3.661], ["Si", 9.283, 0.991, 4.496], ["Si", 3.985, 0.979, 4.505], ["Si", 6.625, 0.98, 4.509], ["Si", 1.322, 0.987, 4.499], ["Co", -0.011, 5.183, 4.493], ["Co", 5.305, 5.187, 4.501], ["Si", 1.318, 6.867, 5.337], ["Si", 6.628, 6.873, 5.34], ["Si", 9.293, 6.872, 5.327], ["Si", 3.981, 6.867, 5.345], ["Co", 2.663, 2.658, 5.356], ["Co", 7.945, 2.66, 5.359], ["Si", 3.991, 4.343, 6.187], ["Si", 9.277, 4.357, 6.161], ["Si", 1.342, 4.36, 6.148], ["Si", 6.629, 4.352, 6.19], ["Co", 5.305, 0.149, 6.209], ["Co", -0.019, 0.148, 6.177], ["Si", 9.278, 1.822, 7.028], ["Si", 1.325, 1.817, 7.022], ["Co", 2.652, 6.031, 7.028], ["Co", 7.968, 6.051, 7.012], ["Si", 3.965, 1.816, 7.059], ["Si", 6.64, 1.824, 7.077], ["Co", 0.01, 3.535, 7.807], ["Si", 1.308, 7.708, 7.833], ["Si", 9.283, 7.735, 7.862], ["Si", 3.992, 7.692, 7.882], ["Si", 6.616, 7.692, 7.89], ["Co", 5.312, 3.519, 7.906], ["Si", 9.344, 5.253, 8.653], ["Si", 1.301, 5.231, 8.69], ["Si", 6.703, 5.165, 8.692], ["Si", 3.935, 5.162, 8.706], ["Co", 2.603, 0.933, 8.756], ["Co", 7.958, 0.957, 8.782], ["Si", 9.287, 2.668, 9.417], ["Si", 1.316, 2.687, 9.477], ["Si", 3.909, 2.693, 9.485], ["Co", 0.0, 7.012, 9.587], ["Co", 5.314, 6.775, 9.617], ["Si", 6.653, 2.741, 9.639], ["Si", 3.974, 0.08, 10.353], ["Co", 8.167, 4.365, 10.362], ["Si", 6.59, 0.085, 10.38], ["Co", 2.559, 4.339, 10.455], ["Si", 1.267, 0.307, 10.577], ["Si", 9.281, 0.295, 10.598], ["Si", 1.399, 6.227, 11.136], ["Si", 9.206, 6.241, 11.143], ["Co", 5.171, 1.84, 11.144], ["Si", 3.916, 6.046, 11.174], ["Si", 6.679, 5.862, 11.183], ["Co", 10.559, 2.195, 11.241], ["Co", 0.027, 4.673, 11.98], ["Si", 4.279, 3.777, 12.228], ["Co", 6.575, 3.613, 12.239], ["Si", 8.773, 3.308, 12.357], ["Si", 1.819, 3.141, 12.363], ["Si", 3.381, 1.247, 12.399], ["Si", 6.968, 1.335, 12.416], ["Co", 7.858, 7.623, 12.446], ["Co", 2.668, 7.539, 12.497], ["Si", 10.555, 1.973, 13.409], ["Si", 6.675, 5.754, 13.562], ["Si", 3.961, 5.917, 13.587], ["Si", 1.36, 5.634, 13.586], ["Si", 9.349, 5.664, 13.597], ["Co", 5.159, 1.902, 13.642], ["O", -0.005, 0.286, 13.694], ["Co", 2.912, 4.029, 14.263], ["Si", 6.581, 8.375, 14.379], ["Si", 4.013, 8.382, 14.396], ["Si", 9.171, 7.976, 14.397], ["Co", 7.921, 4.12, 14.409], ["Si", 1.449, 7.998, 14.426], ["Co", 5.324, 6.659, 15.165], ["Si", 1.437, 2.486, 15.256], ["Co", 0.045, 6.401, 15.29], ["Si", 6.655, 2.428, 15.306], ["Si", 9.209, 2.482, 15.317], ["Si", 3.975, 2.387, 15.444], ["Co", 8.038, 0.668, 16.006], ["Co", 2.584, 0.68, 16.05], ["Si", 1.47, 4.836, 16.071], ["Si", 4.053, 4.94, 16.106], ["Si", 6.63, 4.956, 16.122], ["Si", 9.237, 4.862, 16.122], ["Co", 0.039, 3.239, 16.915], ["Si", 6.66, 7.438, 16.925], ["Si", 3.994, 7.449, 16.923], ["Si", 9.349, 7.401, 16.929], ["Si", 1.309, 7.394, 16.954], ["Co", 5.34, 3.239, 17.006], ["Si", 9.327, 1.541, 17.761], ["Si", 6.691, 1.528, 17.751], ["Si", 1.327, 1.541, 17.789], ["Co", 2.697, 5.744, 17.761], ["Si", 3.972, 1.525, 17.797], ["Co", 7.976, 5.759, 17.79], ["Si", 9.326, 4.064, 18.617], ["Si", 1.348, 4.07, 18.625], ["Co", 0.007, 8.272, 18.625], ["Co", 5.329, 8.275, 18.599], ["Si", 6.678, 4.076, 18.653], ["Si", 3.995, 4.068, 18.652], ["Si", 4.004, 6.592, 19.463], ["Si", 9.316, 6.582, 19.469], ["Si", 6.654, 6.597, 19.472], ["Si", 1.351, 6.578, 19.456], ["Co", 2.662, 2.377, 19.468], ["Co", 8.0, 2.372, 19.45], ["Si", 1.343, 0.694, 20.312], ["Si", 6.659, 0.698, 20.298], ["Si", 4.003, 0.697, 20.308], ["Si", 9.313, 0.696, 20.313], ["Co", 0.017, 4.905, 20.306], ["Co", 5.33, 4.91, 20.313], ["Si", 9.318, 3.22, 21.144], ["Si", 4.001, 3.221, 21.15], ["Si", 1.341, 3.22, 21.152], ["Si", 6.665, 3.219, 21.144], ["Co", 7.987, 7.424, 21.149], ["Co", 2.674, 7.421, 21.143], ["Si", 6.66, 5.744, 21.989], ["Si", 1.344, 5.743, 21.984], ["Si", 9.317, 5.743, 21.986], ["Si", 4.0, 5.743, 21.989], ["Co", 5.332, 1.541, 21.986], ["Co", 0.013, 1.54, 21.99]], "upper_crystal": {"fills_the_heights_above_A": 22.408, "vectors_A": [[5.3155, 0.0, 0.0], [0.0, 8.4046, 0.0], [-2.6578, 2.5214, 0.8405]], "atoms_A": [["Co", 5.33, 8.264, 18.626], ["Si", 4.001, 9.104, 20.307], ["Si", 1.344, 10.785, 23.669]]}}, "notes_on_the_results": {"doubts": ["Few or none of the search's random starts led straight to this form, so a lower one may well exist."]}, "run_times": ["r²SCAN relaxation between two leads, in our DFT code (231 atoms): 19 s on one H200.", "r²SCAN relaxation of a bicrystal and its third vector, in our DFT code, 2 runs (174 to 175 atoms): 99 to 134 s each on 32 vCPUs (AMD EPYC).", "r²SCAN relaxation between two leads, in our DFT code (232 atoms): 553 s on 32 vCPUs (AMD EPYC).", "r²SCAN transmission in our DFT code, 2 runs (351 to 352 atoms): 395 to 399 s each on one H100.", "PBEsol transmission in our DFT code, 2 runs (351 to 352 atoms): 404 to 413 s each on one H100.", "LAK transmission in our DFT code, 2 runs (351 to 352 atoms): 435 to 471 s each on one H100."]}